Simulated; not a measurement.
{"material": "amorphous Hf₂Ta₂O₉ on monolayer MoS₂", "family": "amorphous insulators on monolayer channels", "design": {"channel": "MoS2", "host": "Ta", "guest": "Hf", "share": 0.5, "nitrogen": 0}, "what": "one cell of amorphous Hf₂Ta₂O₉", "formula": "Hf16Ta16O72", "method": "Quenched from the melt with the learned potential PET-MAD, which also gave the vibrations, and relaxed with its cell in r²SCAN (our DFT code). The gap with vibrations is from one snapshot, so its difference from the gap at rest is noisy. A gap is at Γ. It passes over one filled level for every 20 anions, and up to as many empty ones that are spread over fewer than ten atoms. The optical permittivity is from r²SCAN in VASP.", "check_against_measurements": {"summary": "This method failed its check, against 20 barriers for holes by photoemission on MoS₂ and WS₂ of one or more layers. A change of insulator was 1.31 eV off (root mean square), where 0.5 was allowed and predicting no change gives 1.28. The values were 1.0 eV off, and the worst, one each of TiO₂ and ZnO, 2.5 eV. Three changes of channel on silica were 0.95 eV off, against 0.57. Six conduction edges by internal photoemission were from 0.4 eV too low to 1.4 eV too high. These figures are from before hydrogen was tethered to the anions in the melt. The channel's gap, which the barrier for electrons subtracts, is unchecked, as are the density, the permittivity and the bonds.", "properties": {}}, "caveats": ["By our own rule, a cell is partly crystallised if its cations' strongest Bragg peak is over half a perfect crystal's. Glassy ones have 0.15 to 0.4 of it, and some lie between.", "The hybrid's gaps of these glasses can miss those of real films by about 2 eV either way. Silica's is 9.9 eV against a measured 8.9 (Afanas'ev and Stesmans, 2000)."], "quench_ps": 14.1, "partly_crystallised": false, "density_g_cm3": 7.751, "optical_permittivity_zz": 4.084, "gap_ev": {"r2scan": 4.309, "hse06": 5.394, "dielectric_dependent_pbe0": 6.114, "dielectric_dependent_pbe0_with_vibrations": 5.684}, "cations": {"Hf": {"anions_around": 6.562, "median_bond_angstrom": 2.104}, "Ta": {"anions_around": 5.438, "median_bond_angstrom": 1.934}}, "largest_force_left_ev_angstrom": 0.057, "structure_from_learned_potential": {"lattice_angstrom": [[11.444, 0.0, 0.0], [0.0, 11.444, 0.0], [0.0, 0.0, 11.444]], "sites_fractional": [["Hf", 0.8072, 0.9897, 0.2881], ["O", 0.9915, 0.1772, 0.9346], ["O", 0.8484, 0.1355, 0.3933], ["Hf", 0.0141, 0.039, 0.7955], ["O", 0.3351, 0.0605, 0.6553], ["O", 0.6642, 0.8972, 0.3506], ["O", 0.8955, 0.1249, 0.1846], ["O", 0.4406, 0.3128, 0.4465], ["O", 0.0125, 0.9244, 0.1845], ["O", 0.8235, 0.3474, 0.2167], ["O", 0.5729, 0.7031, 0.4691], ["O", 0.3528, 0.3725, 0.8318], ["O", 0.4961, 0.4795, 0.1563], ["O", 0.9068, 0.3053, 0.4979], ["Ta", 0.8778, 0.5383, 0.266], ["Hf", 0.0336, 0.0727, 0.0828], ["O", 0.8979, 0.9155, 0.7389], ["O", 0.1477, 0.3664, 0.9797], ["Hf", 0.5875, 0.6224, 0.1063], ["Ta", 0.2853, 0.6689, 0.1032], ["O", 0.5764, 0.9517, 0.5667], ["Hf", 0.2667, 0.5351, 0.8335], ["Ta", 0.3516, 0.0144, 0.232], ["O", 0.9949, 0.7073, 0.5658], ["O", 0.7517, 0.1802, 0.0043], ["O", 0.4139, 0.1563, 0.2714], ["O", 0.4149, 0.8947, 0.3286], ["Ta", 0.796, 0.8707, 0.9843], ["O", 0.254, 0.2754, 0.5918], ["O", 0.0702, 0.4681, 0.5438], ["O", 0.2607, 0.0543, 0.4016], ["O", 0.3463, 0.3192, 0.0853], ["Ta", 0.2947, 0.9676, 0.9684], ["Hf", 0.9592, 0.2631, 0.3153], ["O", 0.1999, 0.5285, 0.1642], ["O", 0.2651, 0.8039, 0.0126], ["O", 0.6854, 0.6032, 0.7226], ["O", 0.8037, 0.9994, 0.5487], ["Ta", 0.5387, 0.8572, 0.4363], ["Hf", 0.6659, 0.1496, 0.8576], ["O", 0.3394, 0.1145, 0.8995], ["Hf", 0.7138, 0.631, 0.5447], ["Ta", 0.5981, 0.3365, 0.4732], ["Ta", 0.451, 0.9371, 0.7036], ["O", 0.0874, 0.2387, 0.1763], ["O", 0.1357, 0.9953, 0.923], ["Hf", 0.4765, 0.3888, 0.9697], ["O", 0.7712, 0.8929, 0.1394], ["O", 0.6389, 0.7415, 0.9717], ["Ta", 0.0602, 0.5872, 0.6534], ["Ta", 0.021, 0.3265, 0.8641], ["Hf", 0.3035, 0.2145, 0.7604], ["Ta", 0.1943, 0.3685, 0.1369], ["O", 0.1256, 0.8542, 0.4434], ["O", 0.1945, 0.7536, 0.2272], ["O", 0.9204, 0.4323, 0.9352], ["O", 0.3628, 0.8924, 0.8333], ["O", 0.4306, 0.612, 0.7854], ["O", 0.9185, 0.8928, 0.3888], ["O", 0.9525, 0.5915, 0.7762], ["O", 0.2135, 0.0321, 0.135], ["O", 0.2813, 0.3466, 0.2926], ["O", 0.7783, 0.7889, 0.5964], ["O", 0.3497, 0.5532, 0.9897], ["O", 0.6723, 0.1037, 0.2399], ["O", 0.2061, 0.639, 0.7025], ["O", 0.4221, 0.9778, 0.0903], ["Ta", 0.7177, 0.2306, 0.1554], ["O", 0.726, 0.5886, 0.1958], ["O", 0.7033, 0.96, 0.88], ["O", 0.1331, 0.613, 0.9426], ["O", 0.5671, 0.2879, 0.8602], ["O", 0.9356, 0.3119, 0.7249], ["O", 0.5666, 0.2798, 0.0977], ["O", 0.9644, 0.6811, 0.2974], ["O", 0.1032, 0.2385, 0.4263], ["O", 0.6712, 0.2237, 0.5617], ["O", 0.9439, 0.5707, 0.1091], ["O", 0.625, 0.3307, 0.3129], ["O", 0.9889, 0.1213, 0.6206], ["O", 0.4338, 0.7011, 0.1594], ["O", 0.1286, 0.4283, 0.7609], ["Hf", 0.7214, 0.9335, 0.6928], ["Ta", 0.5787, 0.6606, 0.8258], ["O", 0.001, 0.434, 0.3012], ["O", 0.782, 0.1226, 0.7332], ["O", 0.5859, 0.5296, 0.9497], ["O", 0.9225, 0.9756, 0.9659], ["Hf", 0.0675, 0.3031, 0.5993], ["O", 0.3779, 0.8543, 0.5673], ["Hf", 0.4571, 0.3336, 0.237], ["Hf", 0.2758, 0.2295, 0.4241], ["Ta", 0.9708, 0.5944, 0.9502], ["Hf", 0.2335, 0.9478, 0.5421], ["O", 0.1347, 0.1962, 0.7702], ["O", 0.1057, 0.9387, 0.662], ["O", 0.5742, 0.8157, 0.7446], ["O", 0.881, 0.7347, 0.9481], ["Hf", 0.9498, 0.8727, 0.5649], ["O", 0.5502, 0.0551, 0.7579], ["O", 0.8108, 0.561, 0.4205], ["Ta", 0.8367, 0.1662, 0.5644], ["Ta", 0.0563, 0.8116, 0.2955], ["O", 0.6166, 0.4774, 0.5406]]}, "structure_after_r2scan": {"lattice_angstrom": [[11.411, -0.142, -0.088], [-0.142, 11.494, -0.314], [-0.088, -0.314, 11.286]], "sites_fractional": [["Hf", 0.8143, 0.9905, 0.2834], ["O", 0.9867, 0.1742, 0.9402], ["O", 0.8888, 0.1188, 0.399], ["Hf", 0.0186, 0.028, 0.803], ["O", 0.3418, 0.0604, 0.6677], ["O", 0.6654, 0.8924, 0.3297], ["O", 0.8889, 0.1332, 0.1804], ["O", 0.4467, 0.3182, 0.4684], ["O", 0.9971, 0.9374, 0.197], ["O", 0.8259, 0.3516, 0.2316], ["O", 0.5824, 0.6804, 0.4393], ["O", 0.3407, 0.3786, 0.8467], ["O", 0.5045, 0.484, 0.1529], ["O", 0.914, 0.3074, 0.496], ["Ta", 0.8829, 0.5328, 0.2507], ["Hf", 0.037, 0.074, 0.0869], ["O", 0.8858, 0.9156, 0.7378], ["O", 0.1208, 0.3749, 0.0029], ["Hf", 0.5931, 0.6246, 0.1037], ["Ta", 0.3021, 0.6888, 0.1226], ["O", 0.5618, 0.916, 0.5529], ["Hf", 0.2646, 0.5424, 0.8373], ["Ta", 0.3461, 0.0199, 0.25], ["O", 0.0013, 0.7262, 0.5565], ["O", 0.7405, 0.1913, 0.0075], ["O", 0.4022, 0.1723, 0.2818], ["O", 0.4107, 0.8982, 0.3361], ["Ta", 0.7937, 0.8668, 0.9721], ["O", 0.2549, 0.2729, 0.6037], ["O", 0.0828, 0.4851, 0.5345], ["O", 0.264, 0.0619, 0.4145], ["O", 0.3325, 0.3414, 0.093], ["Ta", 0.3009, 0.975, 0.9809], ["Hf", 0.9655, 0.2571, 0.3122], ["O", 0.2144, 0.5517, 0.1739], ["O", 0.2749, 0.8098, 0.0245], ["O", 0.6875, 0.6102, 0.7156], ["O", 0.7885, 0.0032, 0.5441], ["Ta", 0.5453, 0.8349, 0.4074], ["Hf", 0.6586, 0.1443, 0.8561], ["O", 0.3435, 0.1196, 0.9169], ["Hf", 0.7206, 0.6279, 0.5317], ["Ta", 0.6081, 0.3267, 0.473], ["Ta", 0.4435, 0.9175, 0.7009], ["O", 0.0969, 0.2263, 0.183], ["O", 0.1385, 0.9992, 0.9398], ["Hf", 0.4714, 0.3831, 0.9747], ["O", 0.7688, 0.895, 0.1273], ["O", 0.6365, 0.7386, 0.9673], ["Ta", 0.062, 0.6114, 0.6418], ["Ta", 0.0289, 0.3146, 0.8663], ["Hf", 0.311, 0.2114, 0.7731], ["Ta", 0.1737, 0.392, 0.1664], ["O", 0.103, 0.8877, 0.4457], ["O", 0.1994, 0.7821, 0.2387], ["O", 0.9104, 0.421, 0.8928], ["O", 0.3647, 0.8974, 0.8419], ["O", 0.4272, 0.5971, 0.7724], ["O", 0.8947, 0.8676, 0.3795], ["O", 0.9463, 0.5904, 0.7515], ["O", 0.2116, 0.0253, 0.1497], ["O", 0.2805, 0.366, 0.308], ["O", 0.7723, 0.7897, 0.5846], ["O", 0.3513, 0.5838, 0.9933], ["O", 0.6774, 0.1083, 0.2511], ["O", 0.2055, 0.6484, 0.7128], ["O", 0.4245, 0.9903, 0.106], ["Ta", 0.7091, 0.2341, 0.1653], ["O", 0.7353, 0.5913, 0.1914], ["O", 0.6991, 0.9628, 0.8799], ["O", 0.1194, 0.61, 0.935], ["O", 0.5388, 0.2669, 0.854], ["O", 0.9495, 0.271, 0.7057], ["O", 0.5527, 0.2719, 0.1006], ["O", 0.9815, 0.6718, 0.2757], ["O", 0.1116, 0.253, 0.425], ["O", 0.6892, 0.2104, 0.5401], ["O", 0.93, 0.5458, 0.0864], ["O", 0.6191, 0.3341, 0.3084], ["O", 0.9944, 0.0728, 0.6067], ["O", 0.4563, 0.7134, 0.1832], ["O", 0.1265, 0.4194, 0.7615], ["Hf", 0.7114, 0.934, 0.6842], ["Ta", 0.5751, 0.6524, 0.8191], ["O", 0.0308, 0.4285, 0.2652], ["O", 0.7796, 0.1277, 0.7356], ["O", 0.5812, 0.5237, 0.9425], ["O", 0.9266, 0.9666, 0.9642], ["Hf", 0.0778, 0.328, 0.5926], ["O", 0.3411, 0.8468, 0.579], ["Hf", 0.4464, 0.3454, 0.236], ["Hf", 0.284, 0.2371, 0.4306], ["Ta", 0.9598, 0.5844, 0.93], ["Hf", 0.2208, 0.9623, 0.5619], ["O", 0.143, 0.1836, 0.7878], ["O", 0.1146, 0.9245, 0.6923], ["O", 0.5635, 0.8057, 0.7435], ["O", 0.875, 0.7249, 0.9416], ["Hf", 0.9385, 0.8899, 0.5575], ["O", 0.5582, 0.0395, 0.7378], ["O", 0.8284, 0.5602, 0.4105], ["Ta", 0.8554, 0.1665, 0.5751], ["Ta", 0.0485, 0.8203, 0.2958], ["O", 0.6463, 0.4655, 0.5445]]}, "run_times": ["r²SCAN and HSE06 on the channel in our DFT code, 2 runs (3 to 12 atoms): 8 to 30 s each on 16 vCPUs (AMD EPYC, Intel Xeon).", "melt, quench and vibrations of the glass with PET-MAD, 6 runs (104 atoms): 1,534 to 1,599 s each on 4 vCPUs (AMD EPYC).", "r²SCAN relaxation of the glass in our DFT code, 6 runs (104 atoms): 231 to 659 s each on 16 vCPUs (AMD EPYC, Intel Xeon).", "levels of the glass in our DFT code, once with HSE06 and twice with dielectric-dependent PBE0, 6 runs (104 atoms): 315 to 992 s each on 16 vCPUs (AMD EPYC, Intel Xeon).", "melt and quench of the film with PET-MAD, 16 runs (116 atoms): 1,601 to 2,113 s each on 4 vCPUs (AMD EPYC).", "relaxation of the sheet on the film with PET-MAD and D3, 16 runs (152 atoms): 332 to 629 s each on 4 vCPUs (AMD EPYC).", "r²SCAN+rVV10 relaxation of the stack in our DFT code, 16 runs (152 atoms): 73 to 117 s each on 16 vCPUs (AMD EPYC)."]}